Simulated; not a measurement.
{"formula": "C4H7K3O12P2", "space_group": "P-1", "property": "effective masses", "method": {"name": "r²SCAN+rVV10 without spin–orbit coupling or phonons, as the bare bands' conductivity masses, averaged over each edge's carriers at 300 K", "program": "The DFT code and BoltzTraP2 26.3.1"}, "notes": ["A carrier's mass is the harmonic mean over directions.", "The distance to the next band is the least at one k-point, among the states within 0.1 eV of the edge.", "A density-of-states mass gives the effective density of states at 300 K, and can lie under the conductivity mass where a band isn't parabolic.", "Values are capped at 50 mₑ. A heavier mass is only rough, and the interpolation's noise can make it far too light.", "Coordinates of k are in the reciprocal axes of the conventional cell.", "The remaining notes are on the crystal's structure and ground state.", "The gap in r²SCAN+rVV10 is typically 20 to 30% too narrow, by our tests."], "caution": "Some of these results are doubtful; see the notes after them.", "values": {"electron_mass_mₑ": 6.7, "electron_masses_by_direction_mₑ": {"at 2° from c": 3.7, "at 6° from a": 5.9, "normal to the ac plane": "over 50"}, "electron_density_of_states_mass_mₑ": 6.6, "effective_density_of_conduction_states_at_300_K_per_cm3": 4.3e+20, "conduction_bottom_at": "zone-boundary point k = (0, 0.5, −0.5)", "distance_to_the_next_conduction_band_eV": 0.16, "hole_mass_mₑ": 12, "hole_masses_by_direction_mₑ": {"along [011]": 4.9, "at 18° from the normal to the bc plane": 44, "at 10° from [1−11]": "over 50"}, "hole_density_of_states_mass_mₑ": 11, "effective_density_of_valence_states_at_300_K_per_cm3": 8.9e+20, "valence_top_at": "zone-boundary point k = (0.5, −0.5, 0.5)", "distance_to_the_next_valence_band_eV": 0.0}, "structure": {"cell": {"a": 8.464, "b": 8.869, "c": 9.807, "alpha": 113.42, "beta": 93.99, "gamma": 95.5}, "sites": [["K", "1a", 0, 0, 0], ["K", "1d", 0.5, 0, 0], ["K", "2i", 0.1738, 0.1804, 0.4479], ["K", "2i", 0.3295, 0.4409, 0.1866], ["H", "1g", 0, 0.5, 0.5], ["H", "1h", 0.5, 0.5, 0.5], ["H", "2i", 0.0657, 0.7841, 0.2623], ["H", "2i", 0.0834, 0.5024, 0.8967], ["H", "2i", 0.1949, 0.782, 0.528], ["H", "2i", 0.264, 0.5504, 0.831], ["H", "2i", 0.3759, 0.9109, 0.5478], ["H", "2i", 0.4464, 0.2537, 0.7808], ["C", "2i", 0.0513, 0.5948, 0.7285], ["C", "2i", 0.1495, 0.5914, 0.8621], ["C", "2i", 0.3065, 0.8435, 0.6013], ["C", "2i", 0.4019, 0.7129, 0.6144], ["P", "2i", 0.213, 0.1259, 0.7728], ["P", "2i", 0.2677, 0.792, 0.1387], ["O", "2i", 0.0422, 0.3022, 0.2562], ["O", "2i", 0.0581, 0.094, 0.6734], ["O", "2i", 0.0727, 0.4814, 0.6016], ["O", "2i", 0.1527, 0.7128, 0.2207], ["O", "2i", 0.1718, 0.7537, 0.9784], ["O", "2i", 0.2116, 0.2054, 0.9378], ["O", "2i", 0.2768, 0.9514, 0.7457], ["O", "2i", 0.2965, 0.9766, 0.2136], ["O", "2i", 0.34, 0.2188, 0.7123], ["O", "2i", 0.4081, 0.6955, 0.1099], ["O", "2i", 0.4321, 0.6078, 0.4862], ["O", "2i", 0.4452, 0.7117, 0.7361]], "relaxed_in": "r²SCAN+rVV10", "starting_structure": "a measured one from the Crystallography Open Database"}, "ground_state": {"method": "r²SCAN+rVV10", "program": "dft", "energy_above_hull_meV_per_atom": 116, "magnetic_order": "none"}, "notes_on_the_results": {"notes": ["Electrons, whose edge lies at the zone-boundary point k = (0, 0.5, −0.5): 3.73 mₑ at 2° from c, 5.89 at 6° from a and 150 normal to the ac plane, with a harmonic mean of 6.75. Their density-of-states mass, with all bands and valleys, is 6.65 mₑ. At the edge's own wavevector, the next band lies 0.39 eV higher. Among the states within 0.1 eV of the edge, that vertical distance falls to about 0.16 eV.", "Holes, whose edge lies at the zone-boundary point k = (0.5, −0.5, 0.5): 4.94 mₑ along [011], 44.0 at 18° from the normal to the bc plane and 54 at 10° from [1−11], with a harmonic mean of 12.3. Their density-of-states mass, with all bands and valleys, is 10.8 mₑ. At the edge's own wavevector, the next band lies 0.05 eV lower. Among the states within 0.1 eV of the edge, that vertical distance falls to zero."], "on_the_method": {"known_error": "We have no test on bands as narrow as its electrons' and holes', whose masses depend strongly on the functional, and whose real carriers often hop as small polarons."}}, "run_times": {"this_property": ["r²SCAN+rVV10 single point with band energies, 4 runs (56 atoms, 18 k-points): from 30 s (bands at 50 k-points) to 71 s (bands at 320 k-points) on 16 vCPUs (AMD EPYC), summing to 3.6 min.", "BoltzTraP2, band interpolation and Boltzmann transport (56 atoms, 14 bands, 313 irreducible k-points): 4 s on 4 vCPUs (AMD EPYC).", "Together these used 59 vCPU-minutes."]}}